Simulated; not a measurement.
{"formula": "Ca2Au2Al3", "space_group": "C2/m", "property": "orbital make-up of the electronic states", "method": {"name": "r²SCAN, with Löwdin's projections of the states", "program": "our DFT code", "known_error": "In our tests on 61 crystals, our DFT code and VASP agreed within 0.05 eV on a centre and 1 point on a share nine times in ten, but another choice of orbitals often changes a share by 10 to 60% of itself, and typically moves a centre by 0.1 eV, or by 0.3 for an early metal's d and 0.7 for a metal's p."}, "notes": ["Our DFT code projects the states on free atoms' orbitals, made orthogonal by Löwdin's method, and our own script averages over energy, so counts and shares are approximate.", "A shell's centre is the mean energy of the middle 80% of its filled states, over all its element's atoms, and its marks are the means around their 10% and 90% points. Its count includes its share of the bonds, so a formally empty shell has one too.", "Energies are from the Fermi level, and states are counted down to −12 eV, or −17 for Al 3p. A shell may have gaps between its marks, so its centre is a mean and needn't be a level. Weight in a distant band can pull a mark far out, and the centre too.", "Densities of states are of both spins, and are converged to about 5%, except beside narrow peaks and in dips. Those at the Fermi level are averaged over about 0.1 eV, so beside a steep edge they take in its tail.", "The rest of the states lies in shells that aren't named, such as most elements' outer s, or in no orbital, as between the atoms. Most metals' empty p shells aren't projected on, so their neighbours' counts and shares take in part of that weight.", "The empty d shell of Ca is projected on for the shares, and not for the counts.", "The d shell of Ca is wide enough to take in part of the neighbours' states, so its weight at the Fermi level can be too high.", "These states are calculated without spin–orbit coupling, which would split Au 5d."], "structure": {"cell": {"a": 10.718, "b": 4.313, "c": 7.151, "beta": 117.61}, "sites": [["Ca", "4i", 0.3546, 0, 0.2232], ["Au", "4i", 0.3625, 0, 0.7792], ["Al", "2a", 0, 0, 0], ["Al", "4i", 0.1271, 0, 0.4359]], "relaxed_in": "r²SCAN", "starting_structure": "a calculated one from the Alexandria database"}, "values": {"filled_shells": {"Au 5d": {"electrons_per_atom": 9.6, "centre_eV": -5.63, "lower_mark_eV": -6.6, "upper_mark_eV": -4.6}, "Al 3p": {"electrons_per_atom": 2.7, "centre_eV": -3.05, "lower_mark_eV": -7.0, "upper_mark_eV": -0.5}}, "states_at_the_fermi_level_per_eV_per_atom": 0.48, "mean_states_per_eV_per_atom_in_ranges_from_the_fermi_level": {"−1.5 to 0 eV": 0.4, "−0.3 to 0 eV": 0.44, "0 to 0.3 eV": 0.46, "0 to 1.5 eV": 0.39}, "shares_at_the_fermi_level_percent": {"Al 3p": 44, "Ca 3d": 31, "Au 5d": 6, "the rest": 19}, "states_at_the_fermi_level_per_eV_per_atom_of_its_element": {"Ca 3d": 0.51, "Au 5d": 0.1, "Al 3p": 0.49}}, "ground_state": {"method": "r²SCAN", "program": "our DFT code", "energy_above_hull_meV_per_atom": 67, "magnetic_order": "none"}, "notes_on_the_results": {"notes": ["Within 1.5 eV of the Fermi level the density of states, per eV and atom and averaged over about 0.1 eV, is highest (0.49) at −0.05 eV. Within 1.5 eV of the Fermi level it is lowest (0.26) at +0.75 eV."]}, "run_times": {"this_property": ["Our DFT code, r²SCAN single point with density of states, 2 runs (7 atoms, 10×10×10 k-mesh, 18×18×18 k-mesh for the density of states): 52 to 61 s each on 16 vCPUs (AMD EPYC).", "Of these, the runs added for the analysis of the shells (methods run: r²SCAN) used 16 vCPU-minutes.", "Of these, the runs added for the analysis of the Fermi level (methods run: r²SCAN) used 14 vCPU-minutes.", "A calculation may also rest on runs that weren't added for it."]}}